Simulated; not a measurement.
{"formula": "Na3SeF", "space_group": "Pm-3m", "property": "refractive index and optical absorption", "method": {"name": "r²SCAN by independent particles, moved to HSE06's gap, without excitons, local fields, phonons or spin–orbit coupling", "program": "dft", "known_error": "In our tests on 54 crystals with direct gaps over 1.2 eV, it missed the refractive index measured below the gap by 3% on average, while Abbe numbers were about a quarter too high, and absorption near the edge was often only half the measured."}, "notes": ["The onsets share the error of HSE06's gap. In our tests on 150 semiconductors to which it gave 1 to 4 eV, HSE06 missed the measured gap by 0.3 eV on average, and was up to about 1 eV too narrow in ionic ones.", "The remaining notes are on the crystal's structure and ground state.", "The gap in r²SCAN is typically 20 to 30% too narrow, by our tests."], "structure": {"cell": {"a": 4.478}, "sites": [["Na", "3c", 0, 0.5, 0.5], ["Se", "1a", 0, 0, 0], ["F", "1b", 0.5, 0.5, 0.5]], "relaxed_in": "r²SCAN", "starting_structure": "a calculated one from the Alexandria database"}, "values": {"refractive_index_at_long_wavelengths": 1.86, "electronic_permittivity": 3.45, "refractive_index_at_589_nm": 1.93, "abbe_number": 16, "onset_of_direct_absorption_at_1_per_μm_eV": 3.46, "onset_above_band_gap_eV": 0.22, "onset_of_direct_absorption_at_10_per_μm_eV": 4.15, "direct_absorption_at_589_nm_per_μm": 0, "efficiency_of_an_ideal_solar_cell_0.5_μm_thick_by_direct_absorption_percent": 1.3}, "ground_state": {"method": "r²SCAN", "program": "dft", "energy_above_hull_meV_per_atom": 17, "magnetic_order": "none"}, "notes_on_the_results": {"notes": ["Every transition is moved up by 0.32 eV, which makes the least direct gap 3.45 eV, as in HSE06. The band gap in HSE06 is 3.25 eV, and without phonons nothing is absorbed between the two.", "The transition across r²SCAN's least direct gap, at Γ, is allowed: its Kane energy 2|p|²/m is 7.81 eV, as a mean over polarisations. That is summed over the 3 transitions within about 0.03 eV of the lowest.", "Up to 10 eV, the mean ε₂, smoothed by 0.1 eV, has peaks of 3.6 at 5.6 eV and 7.5 at 6.9 eV."]}, "run_times": {"this_property": ["HSE06 single point with band energies (5 atoms, 5×5×5 k-mesh, bands at 2 k-points): 11 s on 16 vCPUs (Intel Xeon).", "r²SCAN single point with independent-particle optics (5 atoms, 256 k-points, 44 bands, k·p interpolation between the k-points): 17 s on 4 vCPUs (Intel Xeon).", "r²SCAN single point with independent-particle optics (5 atoms, 256 k-points, 1 k-point for the optics, 10 empty bands): 6 s on 4 vCPUs (Intel Xeon).", "Together these used 4.5 vCPU-minutes."]}}